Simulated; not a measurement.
{"series": "recombinative desorption, as the site changes (reaction: I* + H* → HI(g); crystal: Si; face: (001)-2×1; cover of the other sites: none)", "what_changes": "the site", "about": "These values are gathered from the members' own records, and the series may have further members that aren't given here. A pair of members is compared in the methods that have both. The methods disagree on it if two put it in opposite orders, each by more than any stated margin, and it's otherwise too close to tell if one is within that margin. Signs are counted likewise. A percentage is null where the mean size is within the margin. Agreement between methods doesn't show that they're right.", "quantities": [{"quantity": "the largest rise on the whole way from the reactants to the products, any desorption included, in eV", "methods_and_checks": ["Plane-wave PAW DFT on slabs in the DFT code, with no zero-point terms. A learned potential proposed the structures, r²SCAN+rVV10 converged them, and any other method is a single point on those. This sort of step missed our check against measurements. Against 6 measured barriers to the desorption of H₂ from Si, Ge and diamond, and of HCl and HBr from Ge, with zero-point terms added and the lowest of our mechanisms for each, r²SCAN+rVV10 was off by 0.33 eV on average (15% of their mean size), and too high in 4. On the same structures the error was 0.34 eV (15%) in HSE06-D3(BJ), 0.43 eV (19%) in rev-vdW-DF2, 0.49 eV (21%) in RPBE. Of 8 differences over 0.3 eV between those cases, r²SCAN+rVV10 had the right sign in 8, and was off by 0.63 eV (39%) on average. Most of the references rest on desorption peaks with an assumed prefactor, and are uncertain by about 15%. The largest misses, on diamond, are each for one mechanism. RPBE has no dispersion term, so can put a state that dispersion binds, as it does a large adsorbed molecule, far too high. The methods' agreement is therefore also counted without it."], "members": [{"member": "at facing atoms of two dimer rows (Si–I and Si–H)", "note": "No saddle was found. Its own record lists a doubt.", "r²SCAN+rVV10": 2.86, "HSE06-D3(BJ)": 2.84, "rev-vdW-DF2": 2.38, "RPBE": 1.98}, {"member": "at neighbouring atoms of two dimers in one row (Si–I and Si–H)", "note": "No saddle was found. Its own record lists a doubt. In one of its states a bare dimer is flat, and the methods disagree on what that costs.", "r²SCAN+rVV10": 2.89, "HSE06-D3(BJ)": 2.88, "rev-vdW-DF2": 2.44, "RPBE": 2.06}, {"member": "at the two atoms of one dimer (Si–I and Si–H)", "note": "No saddle was found.", "r²SCAN+rVV10": 3.04, "HSE06-D3(BJ)": 3.09, "rev-vdW-DF2": 2.77, "RPBE": 2.35}], "agreement": {"margin": 0.03, "all methods but RPBE": {"on_each_member's_sign": {"agree": 3, "disagree": 0}, "on_each_pair's_order": {"agree": 2, "disagree": 0, "too_close_to_tell": 1}}, "all methods": {"on_each_member's_sign": {"agree": 3, "disagree": 0}, "on_each_pair's_order": {"agree": 2, "disagree": 0, "too_close_to_tell": 1}}, "HSE06-D3(BJ) against r²SCAN+rVV10": {"on_each_member's_sign": {"agree": 3, "disagree": 0}, "on_each_pair's_order": {"agree": 2, "disagree": 0, "too_close_to_tell": 1}, "mean_difference": 0.00667, "mean_absolute_difference_as_percent_of_the_mean_size": 0.9, "mean_absolute_difference_in_changes_between_members_as_percent_of_their_mean_size": 38.9}, "rev-vdW-DF2 against r²SCAN+rVV10": {"on_each_member's_sign": {"agree": 3, "disagree": 0}, "on_each_pair's_order": {"agree": 2, "disagree": 0, "too_close_to_tell": 1}, "mean_difference": -0.4, "mean_absolute_difference_as_percent_of_the_mean_size": 13.7, "mean_absolute_difference_in_changes_between_members_as_percent_of_their_mean_size": 116.7}, "RPBE against r²SCAN+rVV10": {"on_each_member's_sign": {"agree": 3, "disagree": 0}, "on_each_pair's_order": {"agree": 2, "disagree": 0, "too_close_to_tell": 1}, "mean_difference": -0.8, "mean_absolute_difference_as_percent_of_the_mean_size": 27.3, "mean_absolute_difference_in_changes_between_members_as_percent_of_their_mean_size": 105.6}}}, {"quantity": "the reaction energy, in eV", "methods_and_checks": ["Plane-wave PAW DFT on slabs in the DFT code, with no zero-point terms. A learned potential proposed the structures, r²SCAN+rVV10 converged them, and any other method is a single point on those. This sort of step missed our check against measurements. Against 6 measured barriers to the desorption of H₂ from Si, Ge and diamond, and of HCl and HBr from Ge, with zero-point terms added and the lowest of our mechanisms for each, r²SCAN+rVV10 was off by 0.33 eV on average (15% of their mean size), and too high in 4. On the same structures the error was 0.34 eV (15%) in HSE06-D3(BJ), 0.43 eV (19%) in rev-vdW-DF2, 0.49 eV (21%) in RPBE. Of 8 differences over 0.3 eV between those cases, r²SCAN+rVV10 had the right sign in 8, and was off by 0.63 eV (39%) on average. Most of the references rest on desorption peaks with an assumed prefactor, and are uncertain by about 15%. The largest misses, on diamond, are each for one mechanism. RPBE has no dispersion term, so can put a state that dispersion binds, as it does a large adsorbed molecule, far too high. The methods' agreement is therefore also counted without it."], "members": [{"member": "at facing atoms of two dimer rows (Si–I and Si–H)", "note": "Its own record lists a doubt.", "r²SCAN+rVV10": 2.86, "HSE06-D3(BJ)": 2.84, "rev-vdW-DF2": 2.38, "RPBE": 1.98}, {"member": "at neighbouring atoms of two dimers in one row (Si–I and Si–H)", "note": "Its own record lists a doubt. In one of its states a bare dimer is flat, and the methods disagree on what that costs.", "r²SCAN+rVV10": 2.89, "HSE06-D3(BJ)": 2.88, "rev-vdW-DF2": 2.44, "RPBE": 2.06}, {"member": "at the two atoms of one dimer (Si–I and Si–H)", "r²SCAN+rVV10": 3.04, "HSE06-D3(BJ)": 3.09, "rev-vdW-DF2": 2.77, "RPBE": 2.35}], "agreement": {"margin": 0.03, "all methods but RPBE": {"on_each_member's_sign": {"agree": 3, "disagree": 0}, "on_each_pair's_order": {"agree": 2, "disagree": 0, "too_close_to_tell": 1}}, "all methods": {"on_each_member's_sign": {"agree": 3, "disagree": 0}, "on_each_pair's_order": {"agree": 2, "disagree": 0, "too_close_to_tell": 1}}, "HSE06-D3(BJ) against r²SCAN+rVV10": {"on_each_member's_sign": {"agree": 3, "disagree": 0}, "on_each_pair's_order": {"agree": 2, "disagree": 0, "too_close_to_tell": 1}, "mean_difference": 0.00667, "mean_absolute_difference_as_percent_of_the_mean_size": 0.9, "mean_absolute_difference_in_changes_between_members_as_percent_of_their_mean_size": 38.9}, "rev-vdW-DF2 against r²SCAN+rVV10": {"on_each_member's_sign": {"agree": 3, "disagree": 0}, "on_each_pair's_order": {"agree": 2, "disagree": 0, "too_close_to_tell": 1}, "mean_difference": -0.4, "mean_absolute_difference_as_percent_of_the_mean_size": 13.7, "mean_absolute_difference_in_changes_between_members_as_percent_of_their_mean_size": 116.7}, "RPBE against r²SCAN+rVV10": {"on_each_member's_sign": {"agree": 3, "disagree": 0}, "on_each_pair's_order": {"agree": 2, "disagree": 0, "too_close_to_tell": 1}, "mean_difference": -0.8, "mean_absolute_difference_as_percent_of_the_mean_size": 27.3, "mean_absolute_difference_in_changes_between_members_as_percent_of_their_mean_size": 105.6}}}]}